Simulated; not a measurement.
{"formula": "Y3Se2S2", "space_group": "C2/m", "property": "relaxed structure and formation energy", "method": {"name": "r²SCAN+rVV10", "program": "dft", "known_error": "On compounds with a large volume per atom in our tests, it missed measured formation enthalpies by 0.06 eV per atom and volumes by 1.7% on average. Its competing phases and elements may have used one too. Put on one zero, their energies agreed within 0.13 meV per atom in nine of ten, but about one magnetic run in fifty ended in another state."}, "notes": ["A learned potential took the relaxation's first steps, and DFT finished it. No distortion of lower symmetry was looked for, except any that an order of spins or orbitals brings, so the crystal may be unstable against one.", "The hull is built from a list of measured and predicted phases of these elements, in the same method. Most of those were relaxed by a learned potential and then loosely by DFT, which in a few left the potential's cell as it was.", "In our tests the cohesive energies of 22 transition metals missed by 0.4 eV per atom on average, and a compound carries its elements' errors in proportion.", "The states at the Fermi level are averaged over about 0.1 eV.", "A label such as Y1 counts that element's sites, in the structure's order.", "The formation energy is relative to hcp Y (ferromagnetic in r²SCAN+rVV10, unlike the real metal; the moments lower that metal by about 40 meV per Y atom), trigonal Se and orthorhombic S₈.", "Our list of phases has no other structure of this formula, so none was compared."], "structure": {"cell": {"a": 12.977, "b": 3.947, "c": 6.973, "beta": 99.54}, "sites": [["Y", "2a", 0, 0, 0], ["Y", "4i", 0.2428, 0, 0.7471], ["Se", "4i", 0.1229, 0, 0.3728], ["S", "4i", 0.3723, 0, 0.1093]], "relaxed_in": "r²SCAN+rVV10", "before_relaxation": {"source": "a calculated one from the Alexandria database", "space_group": "C2/m", "cell": {"a": 13.084, "b": 3.97, "c": 7.036, "beta": 99.73}, "sites": [["Y", "2a", 0, 0, 0], ["Y", "4i", 0.2429, 0, 0.7481], ["Se", "4i", 0.1236, 0, 0.3721], ["S", "4i", 0.3724, 0, 0.1089]]}}, "values": {"formation_energy_eV_per_atom": -2.298, "energy_above_hull_meV_per_atom": 2, "cohesive_energy_eV_per_atom": 5.81, "band_gap_eV": 0.0, "states_at_fermi_level_per_eV_per_atom": 0.25, "unenhanced_sommerfeld_coefficient_mJ_per_K2_per_mol_of_atoms": 0.58, "density_g_per_cm3": 4.61, "volume_Å3_per_atom": 25.16, "magnetic_order": "none", "dimensions_of_bonding": 3, "is_polar": false, "nearest_neighbours_Å": {"Y–S": 2.76, "Y–Se": 2.81}, "neighbours": {"Y1": "4 S at 2.76 Å and 2 Se at 2.82 Å [YS₄Se₂ octahedron]", "Y2": "3 S (2 at 2.76 and 1 at 2.79 Å) and 3 Se (1 at 2.81 and 2 at 2.85 Å) [YS₃Se₃ octahedron, angles 87 to 95°]", "Se": "4 Y (1 at 2.81, 1 at 2.82 and 2 at 2.85 Å)", "S": "5 Y (4 at 2.76 and 1 at 2.79 Å)"}, "shortest_distances_of_other_pairs_Å": {"Y–Y": 3.86}, "lowest_mixture_of_other_formulas": [{"formula": "Y5Se5S2", "space_group": "C2/m", "share_of_atoms": 0.686, "formation_energy_eV_per_atom": -2.256, "structure_is_from": "Alexandria"}, {"formula": "Y5S6", "space_group": "C2/m", "share_of_atoms": 0.314, "formation_energy_eV_per_atom": -2.397, "structure_is_from": "Alexandria"}], "energy_above_that_mixture_meV_per_atom": 2}, "notes_on_the_results": {"notes": ["Through its 2 Se and 4 S, Y1 shares edges with 8 Y, and corners with 6 Y (Y–S/Se–Y 174 to 179°). Through its 3 Se and 3 S, Y2 shares edges with 9 Y, and corners with 3 Y (Y–S/Se–Y 174 to 179°).", "The relaxed crystal is itself among the listed phases, one from Alexandria.", "No lower state came from starting with parallel spins."]}, "run_times": {"relaxation_and_ground_state": ["The learned potential PET-MAD, first guess at the structure, which DFT may not use (7 atoms): 13 s on 4 vCPUs (AMD EPYC).", "r²SCAN+rVV10 single point, 2 runs (7 atoms): 9 s (200 k-points, light settings) and 11 s (60 k-points, spin-polarised) on 4 vCPUs (AMD EPYC).", "r²SCAN+rVV10 single point, 3 runs (7 atoms): from 7 s (200 k-points, spin-polarised, light settings) to 12 s (600 k-points) on 16 vCPUs (AMD EPYC), summing to 26 s.", "r²SCAN+rVV10 relaxation, 2 runs (7 atoms): 7 s (225 k-points, 5 steps) and 16 s (600 k-points, 4 steps) on 16 vCPUs (AMD EPYC).", "r²SCAN+rVV10 single point with band energies (7 atoms, 270 k-points, bands at 366 k-points): 11 s on 16 vCPUs (AMD EPYC).", "Together these used 18 vCPU-minutes."]}}